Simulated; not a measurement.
{"material": "amorphous SiO₂/largely crystalline HfO₂ with an oxide layer of 50% Be and 50% Ho, at 10.9×10¹⁴ cations/cm²", "family": "thinner and thicker dipole layers between amorphous silica and largely crystalline hafnia", "design": {"dopant": "Ho", "codopant": "Be", "share": 50, "cations": 12}, "added_cations_1e14_per_cm2": {"Be": 5.44, "Ho": 5.44}, "method": "Learned potentials made this structure. NEP89 quenched the two films, and PET-MAD relaxed them, and then, with every mass set to 25 u, melted the middle of the stack at 5000 K, held it at 3200 K for 4.5 ps, cooled it to 1400 K in 9 ps and then to 100 K, and relaxed it. r²SCAN in our DFT code at 500 eV (PAW, Γ point, dipole correction) then relaxed it for up to 12 steps, towards 0.12 eV/Å. Atoms tagged 0 stayed where the potentials put them, and those tagged 2 moved as one body. The undoped stacks' and crystalline oxides' values were calculated beforehand in our DFT code, with the same PAW files. A threshold shift is the vacuum step of a blank, which is the same stack with a layer of HfO₂, less this stack's. The learned potential is poor for open 4f shells, so it melted Y in place of Ho, and only the DFT relaxation tells the two apart. There Ho is trivalent, with its 4f electrons held in the core, so their levels are left out of the gap. The blank's layer has as many cations as this one. What HSE06 adds to the blank is taken from a blank with eight. No cell was tested for whether bonds still join the silica to the hafnia.", "check_against_measurements": "At this dose the method failed its check. With La, Al and Y, mean shifts from the blank were 0.37 V off, where predicting no shift gives 0.29, though the three came out in the measured order. From the stack with no layer, which wasn't the check's zero, they were 0.20 V off. The measured values were interpolated or scaled from other doses, and the other elements and quantities are unchecked at this one. No measured shift was compared for Be. No measured shift was compared for Ho.", "limits": "There is no silicon channel, gate metal or fixed charge, and the layer was put at the interface by hand. The potentials have no explicit long-range electrostatics. PET-MAD's energies favour large dipoles more than r²SCAN's do, so it probably exaggerates differences between layers. The slab's free faces can set its gap. The melt's height is fixed by an assumed volume for each oxide, which the added thickness mostly repeats.", "note": "This is one small glass. Its step scatters from glass to glass by 0.6 to 1.2 V, depending on the layer, so only the mean of many is a prediction. A state's shares are as our DFT code divides it among the atoms, and another division would give other shares.", "caution": "Some of these results are doubtful; see the notes after them.", "zero_of_the_shifts": "The blank only adds HfO₂ to HfO₂, which should shift nothing, yet its vacuum step lies 0.41 ± 0.05 V from that of the stack with no layer, for an unknown cause. So the zero of these shifts is unsure by about that much, and those from the blank were mostly more negative than the measured ones. This layer's mean shift is negative from the blank and positive from the stack with no layer, so the calculation doesn't show which way it moves a threshold.", "threshold_shift_of_all_cells_V": {"mean": -0.375, "standard_error": 0.075, "cells": 128, "mean_from_the_stack_with_no_layer": 0.035}, "r2SCAN": {"vacuum_step_hafnia_less_silica_eV": -1.767, "slab_gap_eV": 4.15, "highest_filled_state_shares": {"O": 0.95, "Si": 0.02, "Hf": 0.01, "Be": 0.01, "Ho": 0.01}, "lowest_empty_state_shares": {"O": 0.42, "Si": 0.0, "Hf": 0.56, "Be": 0.01, "Ho": 0.01}, "threshold_shift_V": -0.009, "largest_force_left_eV_per_angstrom": 0.066, "dopants": {"Be": {"effective_coordination_number": 3.42, "oxygen_bond_angstrom": 1.594, "share_of_its_oxygens_on_Si": 0.11, "share_of_its_oxygens_on_Hf": 0.83}, "Ho": {"effective_coordination_number": 5.04, "oxygen_bond_angstrom": 2.242, "share_of_its_oxygens_on_Si": 0.47, "share_of_its_oxygens_on_Hf": 0.63}}, "Si_O_Si_bridges": 42, "oxygens_on_one_Si": 12, "O_O_bonds": 0}, "structure_from_the_learned_potentials": {"cell_angstrom": [10.5, 10.5, 29.0], "elements": "O Si O Si O O O O O O Si O Si O O O O Si O Si O O O Si O O Si O O O O Si Si Si O O Si O Si O O O O O O O Si Si Si O Si O Si Si O Si O O O O Si O Si Si O O O O O O Si O O Hf O O O O O O O Hf O O Hf O O Hf Hf Hf Hf O O O O O Hf O O O O O Hf O Hf Hf Hf O Hf O Hf Hf O O O Hf O Hf Hf O O O O Hf O O O O O O Hf O O Hf O O Hf O O Hf Hf O O O O Be O Be Be O O Be O Ho Ho O O O Ho O O Be O Ho O Ho O Ho Be O O", "tags": "100011000101101101011011100110011111000111001110001001111000010000000100112112122211122211122211212112212121122112112112212212222112221121122211111111111111111111111111111", "positions_angstrom": [[0.966, 3.477, 10.034], [8.499, 0.38, 6.41], [6.005, 5.307, 8.003], [9.253, 5.872, 6.945], [7.752, 4.779, 12.354], [6.868, 3.877, 10.022], [2.183, 1.842, 8.191], [8.112, 10.235, 7.854], [0.698, 2.908, 6.271], [6.162, 9.177, 9.522], [9.8, 2.844, 7.118], [10.47, 4.666, 12.251], [0.992, 2.077, 9.268], [5.594, 0.103, 7.384], [4.287, 9.672, 13.073], [7.531, 10.372, 12.161], [1.512, 9.627, 7.86], [9.646, 7.049, 9.76], [10.091, 1.973, 8.454], [0.951, 4.782, 10.962], [4.283, 4.022, 9.617], [7.318, 10.379, 5.398], [6.93, 1.092, 9.669], [4.047, 4.941, 10.953], [7.089, 2.326, 12.064], [7.854, 5.862, 6.113], [1.434, 7.113, 6.096], [1.706, 9.645, 11.922], [2.655, 8.357, 9.904], [1.994, 0.681, 5.831], [9.397, 4.352, 7.484], [1.418, 7.59, 13.911], [1.253, 0.692, 11.957], [4.2, 0.74, 12.784], [2.465, 0.392, 15.41], [4.429, 6.435, 10.649], [5.011, 2.874, 6.195], [5.503, 6.865, 5.895], [4.252, 7.87, 5.903], [0.331, 5.923, 10.003], [3.011, 7.674, 14.298], [1.149, 0.956, 10.381], [9.069, 6.907, 8.209], [4.816, 9.271, 5.187], [0.066, 8.41, 10.085], [1.313, 7.262, 12.259], [6.662, 3.866, 11.632], [2.5, 8.381, 8.251], [2.096, 2.129, 6.587], [8.59, 2.023, 6.388], [1.37, 8.359, 11.027], [5.71, 4.23, 5.614], [5.738, 3.947, 8.879], [9.147, 4.882, 13.168], [9.212, 3.592, 14.168], [6.691, 0.919, 11.25], [2.504, 4.83, 11.494], [1.685, 7.072, 7.716], [0.053, 6.23, 5.977], [9.991, 10.393, 6.104], [1.025, 9.971, 6.33], [5.131, 4.243, 12.025], [6.66, 10.376, 8.566], [6.28, 5.552, 6.402], [3.852, 8.416, 7.37], [5.303, 1.534, 5.313], [3.381, 3.003, 6.161], [5.571, 2.79, 7.74], [1.128, 8.597, 5.501], [2.655, 1.386, 12.606], [5.718, 0.02, 5.761], [2.946, 6.941, 5.41], [8.368, 7.959, 19.441], [9.475, 6.432, 16.087], [6.451, 9.168, 21.993], [4.797, 9.678, 16.076], [1.175, 0.002, 20.189], [6.448, 3.921, 21.994], [0.507, 2.018, 15.34], [8.201, 3.595, 23.805], [8.201, 8.846, 23.806], [4.699, 5.035, 22.288], [9.05, 10.497, 15.34], [6.311, 7.482, 18.093], [1.787, 9.39, 18.547], [9.95, 9.169, 21.99], [1.207, 1.152, 23.753], [8.199, 10.284, 22.28], [0.573, 10.266, 15.748], [6.46, 6.128, 19.582], [10.09, 1.014, 19.573], [9.953, 1.194, 21.799], [4.701, 1.152, 23.752], [2.947, 3.922, 21.995], [6.987, 2.339, 15.511], [5.778, 4.958, 17.858], [4.701, 10.282, 22.281], [3.486, 7.851, 18.505], [1.198, 3.592, 23.813], [7.668, 5.659, 16.429], [8.696, 8.212, 16.742], [6.45, 6.445, 21.803], [2.949, 7.698, 23.384], [6.884, 9.977, 18.106], [2.949, 2.446, 23.38], [0.74, 4.127, 18.272], [9.95, 2.448, 23.381], [8.205, 5.292, 20.038], [4.988, 9.195, 18.029], [1.196, 8.846, 23.807], [1.2, 5.033, 22.287], [9.861, 6.798, 19.765], [6.076, 2.458, 18.548], [2.952, 1.199, 21.792], [3.374, 4.292, 15.863], [2.761, 6.412, 19.737], [4.696, 3.593, 23.808], [4.03, 3.557, 17.582], [5.15, 8.349, 14.478], [9.953, 3.918, 21.994], [8.193, 1.156, 23.75], [1.175, 7.787, 19.755], [1.206, 6.405, 23.756], [1.199, 10.285, 22.279], [1.414, 8.599, 16.764], [2.954, 6.448, 21.8], [2.948, 9.173, 21.998], [9.95, 6.444, 21.803], [8.202, 6.404, 23.758], [1.068, 5.145, 20.118], [6.478, 0.856, 19.604], [6.448, 1.195, 21.794], [4.701, 8.842, 23.806], [6.451, 7.696, 23.385], [0.198, 0.117, 17.837], [8.332, 0.299, 20.132], [9.95, 7.701, 23.382], [2.243, 2.839, 18.127], [4.63, 5.509, 20.172], [6.448, 2.447, 23.378], [8.202, 5.034, 22.285], [4.7, 6.402, 23.762], [3.353, 10.459, 17.937], [4.981, 10.14, 19.98], [10.004, 4.202, 16.539], [10.17, 3.26, 15.352], [4.358, 1.922, 16.367], [8.192, 9.268, 15.678], [5.539, 1.935, 15.289], [0.439, 8.843, 14.246], [10.458, 1.073, 12.767], [7.748, 8.514, 18.099], [0.94, 6.394, 14.99], [7.589, 3.562, 17.179], [2.625, 2.443, 14.798], [4.775, 1.704, 13.935], [7.112, 8.814, 14.711], [9.029, 6.308, 13.959], [2.878, 6.579, 16.244], [8.513, 7.096, 10.871], [5.071, 6.851, 15.866], [3.681, 0.34, 16.399], [2.67, 5.298, 18.089], [8.555, 1.416, 13.791], [9.812, 2.854, 18.908], [4.858, 8.432, 11.01], [5.047, 0.821, 11.385], [8.005, 8.101, 12.71], [6.185, 6.239, 16.816], [10.352, 6.125, 17.945], [5.944, 7.645, 12.723]]}, "structure_after_r2SCAN": {"cell_angstrom": [10.5, 10.5, 29.0], "elements": "O Si O Si O O O O O O Si O Si O O O O Si O Si O O O Si O O Si O O O O Si Si Si O O Si O Si O O O O O O O Si Si Si O Si O Si Si O Si O O O O Si O Si Si O O O O O O Si O O Hf O O O O O O O Hf O O Hf O O Hf Hf Hf Hf O O O O O Hf O O O O O Hf O Hf Hf Hf O Hf O Hf Hf O O O Hf O Hf Hf O O O O Hf O O O O O O Hf O O Hf O O Hf O O Hf Hf O O O O Be O Be Be O O Be O Ho Ho O O O Ho O O Be O Ho O Ho O Ho Be O O", "tags": "100011000101101101011011100110011111000111001110001001111000010000000100112112122211122211122211212112212121122112112112212212222112221121122211111111111111111111111111111", "positions_angstrom": [[1.004, 3.443, 10.014], [8.499, 0.38, 6.41], [6.005, 5.307, 8.003], [9.253, 5.872, 6.945], [7.728, 4.731, 12.355], [6.865, 3.862, 10.021], [2.183, 1.842, 8.191], [8.112, 10.235, 7.854], [0.698, 2.908, 6.271], [6.191, 9.159, 9.503], [9.8, 2.844, 7.118], [10.456, 4.615, 12.172], [0.992, 2.048, 9.26], [5.594, 0.103, 7.384], [4.304, 9.553, 12.954], [7.551, 10.341, 12.139], [1.512, 9.627, 7.86], [9.674, 7.009, 9.744], [10.091, 1.973, 8.454], [0.97, 4.754, 10.921], [4.282, 4.007, 9.608], [7.318, 10.379, 5.398], [6.947, 1.091, 9.651], [4.043, 4.903, 10.953], [7.071, 2.279, 12.048], [7.854, 5.862, 6.113], [1.434, 7.113, 6.096], [1.691, 9.581, 11.906], [2.682, 8.339, 9.89], [1.994, 0.681, 5.831], [9.397, 4.352, 7.484], [1.471, 7.454, 13.811], [1.255, 0.629, 11.927], [4.214, 0.629, 12.704], [2.521, 0.244, 15.314], [4.418, 6.399, 10.652], [5.011, 2.874, 6.195], [5.503, 6.865, 5.895], [4.252, 7.87, 5.903], [0.365, 5.884, 9.938], [3.065, 7.573, 14.179], [1.127, 0.911, 10.359], [9.069, 6.907, 8.209], [4.816, 9.271, 5.187], [0.082, 8.375, 10.056], [1.36, 7.169, 12.163], [6.648, 3.821, 11.627], [2.5, 8.381, 8.251], [2.096, 2.129, 6.587], [8.59, 2.023, 6.388], [1.391, 8.311, 10.986], [5.71, 4.23, 5.614], [5.738, 3.947, 8.879], [9.153, 4.805, 13.105], [9.245, 3.492, 14.078], [6.7, 0.878, 11.222], [2.506, 4.79, 11.489], [1.685, 7.072, 7.716], [0.053, 6.23, 5.977], [9.991, 10.393, 6.104], [1.025, 9.971, 6.33], [5.119, 4.199, 12.023], [6.66, 10.376, 8.566], [6.28, 5.552, 6.402], [3.852, 8.416, 7.37], [5.303, 1.534, 5.313], [3.381, 3.003, 6.161], [5.571, 2.79, 7.74], [1.128, 8.597, 5.501], [2.676, 1.301, 12.557], [5.718, 0.02, 5.761], [2.946, 6.941, 5.41], [8.329, 7.609, 19.307], [9.585, 6.334, 15.966], [6.641, 8.977, 21.809], [4.872, 9.564, 15.934], [1.343, -0.159, 20.015], [6.639, 3.731, 21.81], [0.585, 1.931, 15.269], [8.392, 3.404, 23.621], [8.391, 8.656, 23.622], [4.889, 4.845, 22.104], [9.098, 10.386, 15.232], [6.362, 7.308, 17.878], [1.9, 9.202, 18.381], [10.14, 8.979, 21.806], [1.398, 0.962, 23.569], [8.39, 10.094, 22.096], [0.622, 10.125, 15.622], [6.685, 5.98, 19.395], [10.263, 0.865, 19.415], [10.143, 1.004, 21.615], [4.892, 0.962, 23.568], [3.137, 3.732, 21.811], [7.05, 2.202, 15.378], [5.889, 4.759, 17.647], [4.892, 10.092, 22.097], [3.584, 7.706, 18.326], [1.388, 3.402, 23.629], [7.785, 5.555, 16.329], [8.805, 8.094, 16.655], [6.64, 6.255, 21.619], [3.14, 7.508, 23.2], [7.019, 9.768, 17.934], [3.14, 2.256, 23.196], [0.855, 3.97, 18.098], [10.141, 2.258, 23.197], [8.399, 5.067, 19.868], [5.088, 9.051, 17.879], [1.386, 8.656, 23.623], [1.39, 4.843, 22.103], [9.999, 6.618, 19.604], [6.401, 2.276, 18.419], [3.143, 1.009, 21.608], [3.441, 4.159, 15.688], [2.924, 6.256, 19.562], [4.886, 3.402, 23.624], [4.122, 3.462, 17.406], [5.214, 8.228, 14.359], [10.143, 3.728, 21.81], [8.383, 0.966, 23.566], [1.302, 7.618, 19.618], [1.396, 6.215, 23.572], [1.389, 10.095, 22.095], [1.476, 8.434, 16.603], [3.145, 6.258, 21.616], [3.139, 8.983, 21.814], [10.14, 6.254, 21.619], [8.392, 6.214, 23.574], [1.222, 4.983, 19.941], [6.694, 0.656, 19.432], [6.638, 1.005, 21.61], [4.892, 8.652, 23.622], [6.641, 7.506, 23.201], [0.296, -0.056, 17.69], [8.538, 0.054, 19.948], [10.141, 7.511, 23.198], [2.351, 2.692, 17.967], [4.821, 5.397, 19.986], [6.638, 2.257, 23.194], [8.392, 4.844, 22.101], [4.89, 6.212, 23.578], [3.45, 10.302, 17.813], [5.15, 9.976, 19.81], [10.074, 4.098, 16.41], [10.252, 3.17, 15.221], [4.432, 1.78, 16.281], [8.244, 9.168, 15.629], [5.598, 1.784, 15.196], [0.433, 8.663, 14.154], [10.474, 0.985, 12.768], [7.798, 8.29, 17.943], [1.043, 6.222, 14.856], [7.717, 3.434, 17.016], [2.679, 2.286, 14.731], [4.815, 1.557, 13.861], [7.169, 8.689, 14.664], [9.082, 6.239, 13.885], [2.973, 6.404, 16.068], [8.568, 7.017, 10.878], [5.138, 6.675, 15.679], [3.749, 0.196, 16.289], [2.816, 5.152, 17.922], [8.545, 1.33, 13.73], [9.967, 2.704, 18.772], [4.9, 8.378, 10.955], [5.056, 0.753, 11.312], [8.092, 8.078, 12.671], [6.263, 6.085, 16.65], [10.514, 6.003, 17.799], [6.054, 7.613, 12.605]]}, "notes_on_the_results": {"known_limit": "Where our DFT code holds a lanthanide's 4f shell in the core, it uses pslibrary's PAW files with an added f projector. That projector was set by agreement with VASP, so a repeat in VASP isn't wholly independent. "}, "run_times": ["melt and quench of 2 cells with the learned potential PET-MAD, 64 runs (171 atoms): 2,297 to 5,352 s each on 4 vCPUs (AMD EPYC, Intel Xeon).", "r²SCAN relaxation in our DFT code, 128 runs (171 atoms): 134 to 730 s each on 16 vCPUs (AMD EPYC, Intel Xeon).", "HSE06 single point in our DFT code, 4 runs (171 atoms): 404 to 484 s each on 16 vCPUs (AMD EPYC)."]}